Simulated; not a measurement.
{"formula": "PbCdIn2Cl6", "space_group": "P4mm", "property": "effective masses", "method": {"name": "r²SCAN+rVV10 without spin–orbit coupling or phonons, as the bare bands' conductivity masses, averaged over each edge's carriers at 300 K", "program": "The DFT code and BoltzTraP2 26.3.1", "known_error": "Without spin–orbit coupling, masses in compounds of Tl, Pb, Bi, Po or At can be far off, and in our tests on two lead chalcogenides were about four times the measured ones or more."}, "notes": ["A carrier's mass is the harmonic mean over directions.", "The distance to the next band is the least at one k-point, among the states within 0.1 eV of the edge.", "Spin–orbit coupling on its heavy atoms can change the masses markedly.", "The remaining notes are on the crystal's structure and ground state.", "Without spin–orbit coupling, the gap in r²SCAN+rVV10 of a halide of Tl or Pb is typically about 10% too narrow.", "With spin–orbit coupling a gap in r²SCAN+rVV10 is usually too narrow, so it needn't be nearer the real one than the gap without."], "values": {"electron_mass_mₑ": 0.52, "electron_masses_by_direction_mₑ": {"in the ab plane": 0.58, "along c": 0.42}, "electron_density_of_states_mass_mₑ": 0.66, "effective_density_of_conduction_states_at_300_K_per_cm3": 1.4e+19, "conduction_bottom_at": "Z", "distance_to_the_next_conduction_band_eV": 0.35, "hole_mass_mₑ": 0.75, "hole_masses_by_direction_mₑ": {"in the ab plane": 1.6, "along c": 0.36}, "hole_density_of_states_mass_mₑ": 0.94, "effective_density_of_valence_states_at_300_K_per_cm3": 2.3e+19, "valence_top_at": "A", "distance_to_the_next_valence_band_eV": 0.29}, "structure": {"cell": {"a": 7.413, "c": 5.686}, "sites": [["Pb", "1a", 0, 0, 0], ["Cd", "1b", 0.5, 0.5, 0.005], ["In", "2c", 0.5, 0, 0.5717], ["Cl", "1a", 0, 0, 0.4882], ["Cl", "1b", 0.5, 0.5, 0.4371], ["Cl", "4d", 0.2623, 0.2623, 0.8876]], "relaxed_in": "r²SCAN+rVV10", "starting_structure": "a calculated one from the Alexandria database"}, "ground_state": {"method": "r²SCAN+rVV10", "program": "dft", "energy_above_hull_meV_per_atom": 93, "magnetic_order": "none"}, "run_times": {"this_property": ["r²SCAN+rVV10 single point with band energies (10 atoms, 36 k-points, bands at 27 k-points): 25 s on 4 vCPUs (Intel Xeon).", "r²SCAN+rVV10 single point with band energies, 5 runs (10 atoms, 36 k-points): from 16 s (bands at 174 k-points) to 24 s (bands at 320 k-points) on 16 vCPUs (Intel Xeon), summing to 1.7 min.", "BoltzTraP2, band interpolation and Boltzmann transport (10 atoms, 5 bands, 559 irreducible k-points): 9 s on 4 vCPUs (AMD EPYC).", "Together these used 29 vCPU-minutes."]}}